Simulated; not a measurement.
{"formula": "Tl2SeO4", "space_group": "Pnma", "property": "the elastic constants, and the bulk, shear and Young's moduli, in a hybrid", "method": {"name": "small strains in a hybrid, starting from the crystal as relaxed in PBE0", "program": "dft", "run_in": "PBE0", "as_run": ["The DFT code strained the relaxed crystal in PBE0. Its stresses are corrected for a coarse k-mesh by runs of r²SCAN."], "in_general": "The crystal is strained slightly along each independent direction, in the hybrid that relaxed it and its own magnetic order. Each cell's atoms are relaxed on a coarse k-mesh, and r²SCAN's change of stress on a fine one corrects for that, except in a magnetic or correlated insulator, or where a strain nearly closes r²SCAN's gap. The moduli are Hill's means at 0 K. The DFT code relaxes the crystal and each strained cell's atoms, and gives the stresses. Our own scripts combine them and fit the constants."}, "notes": ["The DFT code strained the relaxed crystal in PBE0. Its stresses are corrected for a coarse k-mesh by runs of r²SCAN."], "caution": "Some of these results are doubtful; see the notes after them.", "structure": {"cell": {"a": 8.209, "b": 5.921, "c": 11.633}, "sites": [["Tl", "4c", 0.0142, 0.25, 0.2265], ["Tl", "4c", 0.314, 0.25, 0.9253], ["Se", "4c", 0.3038, 0.25, 0.5709], ["O", "4c", 0.28, 0.25, 0.4301], ["O", "4c", 0.4965, 0.25, 0.6072], ["O", "8d", 0.217, 0.0201, 0.6212]], "relaxed_in": "PBE0", "starting_structure": "a measured one from the Crystallography Open Database"}, "values": {"bulk_modulus_in_GPa": null, "shear_modulus_in_GPa": null, "Young's_modulus_in_GPa": null}, "notes_on_the_results": {"notes": ["Stiffness: a strain of about 1% moves atoms by up to 0.16 Å, too far for the stresses to be taken as linear in it, so there are no reliable elastic constants. The crystal is very soft along that motion, or unstable. Atoms of the site O2 move furthest, one of them roughly along b, under the strain ε₁ = +1%, ε₄ = +1.5% (x along a and y in the plane of a and b).", "A linear fit to the stresses all the same gives, in GPa, C₁₁ = 15.0, C₁₂ = 7.9, C₁₃ = 7.6, C₂₂ = 35.4, C₂₃ = 10.0, C₃₃ = 17.0, C₄₄ = −3.4, C₅₅ = 6.1, C₆₆ = 4.0 (atoms relaxed under strains of about 1%, x along a and y in the plane of a and b). By those the crystal would be mechanically unstable. These numbers may be far off, and don't count as results."]}, "run_times": {"this_calculation": ["r²SCAN relaxation in a fixed cell for the elastic constants, 7 runs (28 atoms, 36 k-points): from 19 s (6 steps) to 45 s (8 steps) on 16 vCPUs, summing to 4.1 min.", "PBE0 relaxation in a fixed cell for the elastic constants, 6 runs (28 atoms, 8 k-points): from 64 s (6 steps) to 2.4 min (9 steps) on 16 vCPUs, summing to 10 min.", "r²SCAN single point for the elastic constants, 6 runs (28 atoms, 8 k-points): 16 to 17 s each on 4 vCPUs (Intel Xeon), summing to 99 s.", "r²SCAN single point for the elastic constants, 6 runs (28 atoms, 36 k-points): 6 to 35 s each on 16 vCPUs, summing to 89 s.", "Together these used 4.3 vCPU-hours."]}}